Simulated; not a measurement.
{"formula": "BaCO3", "space_group": "C2/m", "property": "spin–orbit splittings at the band edges", "method": {"name": "r²SCAN with spin–orbit coupling", "program": "dft", "known_error": "In our tests on 11 semiconductors with no atom heavier than tellurium, r²SCAN's split-off energies were typically 5% under the measured ones (in Carrier and Wei, arXiv:cond-mat/0403409), while its gaps are usually too narrow, and its spin splittings have had only one test against measurement (Sakano et al., arXiv:1205.3005)."}, "notes": ["The bands, and so the gap, were made self-consistent with spin–orbit coupling, with no atom moved.", "The crystal has an inversion, which with time reversal keeps every level twofold, so no band's spins are split.", "Coordinates of k are in the reciprocal axes of the conventional cell.", "The remaining notes are on the crystal's structure and ground state.", "The gap in r²SCAN is typically 20 to 30% too narrow, by our tests."], "values": {"r²SCAN_gap_without_the_coupling_eV": 4.79, "r²SCAN_gap_with_the_coupling_eV": 4.79, "valence_top_at": "near k = (0.74, 0, 0.08)", "conduction_bottom_at": "Γ", "valence_spin_splitting_meV": 0, "valence_spin_splitting_coefficient_α_eV_Å": 0, "conduction_spin_splitting_meV": 0, "conduction_spin_splitting_coefficient_α_eV_Å": 0}, "structure": {"cell": {"a": 7.396, "b": 5.282, "c": 8.914, "beta": 115.69}, "sites": [["Ba", "2a", 0, 0, 0], ["Ba", "2d", 0, 0.5, 0.5], ["C", "4i", 0.1892, 0, 0.7329], ["O", "4i", 0.2107, 0, 0.5983], ["O", "8j", 0.1755, 0.2113, 0.8007]], "relaxed_in": "r²SCAN", "starting_structure": "a calculated one from the Materials Project"}, "ground_state": {"method": "r²SCAN", "program": "dft", "energy_above_hull_meV_per_atom": 34, "magnetic_order": "none"}, "notes_on_the_results": {"notes": ["Without the coupling, neither edge is a threefold level that lies clear of the other bands, so no split-off energy is given.", "The remaining notes are on the crystal's structure and ground state.", "The crystal lies 34 meV per atom above another structure of this formula, a measured one (COD 9013804) in space group Pnma."]}, "run_times": {"this_property": ["r²SCAN+SOC single point with band energies (10 atoms, 60 k-points, with a search for the band edges over many further k-points): 13 s on 16 vCPUs (AMD EPYC)."]}}